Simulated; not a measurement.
{"formula": "Cd2Sn2Sb3As", "space_group": "C2", "property": "dielectric response", "method": {"name": "r²SCAN perturbation theory for the field, and r²SCAN+rVV10 finite displacements for the vibrations, at 0 K", "program": "dft", "known_error": "In our tests against measurements, in r²SCAN, electronic permittivities were typically 5% off (81 crystals)."}, "notes": ["HSE06, or a U, can also open a gap in a crystal that is really a metal, and an insulator's response then doesn't apply to it."], "caution": "The crystal's structure or ground state is in some doubt; see the notes after the results.", "values": {"static_permittivity": null, "electronic_permittivity": null, "ionic_permittivity": null, "refractive_index": null, "principal_refractive_indices": null, "birefringence": null, "reflectance_below_the_gap": null, "electronic_polarisability_Å3_per_formula_unit": null, "static_permittivity_tensor": null, "electronic_permittivity_tensor": null, "born_charges_e": null, "infrared_active_frequencies_cm-1": null, "permittivity_that_each_adds": null, "other_optical_frequencies_cm-1": null, "highest_polar_longitudinal_frequency_cm-1": null}, "structure": {"cell": {"a": 14.137, "b": 6.447, "c": 6.411, "beta": 116.45}, "sites": [["Cd", "4c", 0.1186, 0, 0.8557], ["Sn", "4c", 0.1219, 0.5242, 0.3823], ["Sb", "2a", 0, 0.2658, 0], ["Sb", "4c", 0.2497, 0.2648, 0.7544], ["As", "2b", 0, 0.7587, 0.5]], "relaxed_in": "r²SCAN+rVV10", "starting_structure": "a calculated one from the Open Quantum Materials Database"}, "ground_state": {"method": "r²SCAN+rVV10", "program": "dft", "energy_above_hull_meV_per_atom": 9, "magnetic_order": "none"}, "notes_on_the_results": {"notes": ["No permittivity is given. In r²SCAN+rVV10 the crystal has no gap, so it screens a steady field completely.", "The crystal has no gap in r²SCAN+rVV10, and a separate run found one of 0.16 eV in HSE06. Band gap in HSE06, with spin–orbit coupling: none, or under 0.05 eV, against 0.16 eV without it.", "The remaining notes are on the crystal's structure and ground state.", "The ground state's bands, in r²SCAN+rVV10, touch or overlap only slightly, and that functional can close a real gap."]}}